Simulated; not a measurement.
{"material": "amorphous Hf₅₆Ta₂₇Al₁₇ oxide", "family": "amorphous high-κ oxides", "design": {"base": "Hf", "second": "Ta", "second_percent": 27, "third": "Al", "third_percent": 17, "fourth": null, "fourth_percent": 0, "nitrogen": 0}, "nominal_atomic_percent": {"Al": 5.57, "Hf": 18.36, "O": 67.21, "Ta": 8.85}, "method": "One cell of this glass, which learned potentials quenched from the melt and DFT then relaxed. One cell's values scatter about the glass's. Springs kept the hot anions from pairing. So fast a quench leaves more disorder than a real glass has, and the composition may really crystallise or unmix. VASP then calculated the cells in r²SCAN+rVV10 at one k-point, without spin. A cell counts as relaxed if no force is over 0.15 eV/Å. A learned potential proposes how the ions follow a strain or a field, and directions in which it slides are pinned. That can leave one cell's modulus a fifth too high. The moduli are Voigt's averages, an upper bound. Neighbours are counted within 1.32 times the cation's usual distance to its three nearest anions, and their means are over the cations. The mean bond length averages each kind of bond's median. The formation energy is from the elements' crystals and molecules, whose runs had their own cutoff and k-meshes, with no correction. The electrons' responses are plain r²SCAN's. The spectrum is of independent electrons on a finer mesh, with the empty bands raised by HSE06's shift. Tauc's line is fitted where α is 30,000 to 200,000 per cm, and no gap is given where it ends well below the cells' lowest transitions. The index is at 633 nm, from ε∞ in a finite field, with that spectrum's dispersion.", "check_against_measurements": {"summary": "Against measurements on dense films and bulk glasses of oxides and oxynitrides, this method's mean error, and its root-mean-square error in a change, were: density 1% low and 5% (45 cases); Young's modulus 18% low and 21% (29 cases); index 1% high and 3% (34 cases); dielectric constant κ 3% low and 37% (76 cases); Tauc gap 13% low and 23% (31 cases, and 1 with no value). Over amorphous materials of all sorts, they were 1% high and 2% for 50 bond lengths, and 1% high and 13% for 53 coordination numbers. No formation energy or thermal conductivity was compared.", "properties": {"density": {"bar": "met", "least_change_taken_as_resolved": "12%"}, "Young's modulus": {"bar": "missed, with an error in a change of 21% (23% among films), against a bar of 11% and 64% for predicting no change", "least_change_taken_as_resolved": "26%"}, "refractive index": {"bar": "missed, with an error in a change of 4.1% among films, against a bar of 3.5% and 19% for predicting no change", "least_change_taken_as_resolved": "7%"}, "dielectric constant κ": {"bar": "missed, with an error in a change of 37% (45% among films), against a bar of 15% and 90% for predicting no change", "least_change_taken_as_resolved": "57%"}, "Tauc gap": {"bar": "missed, with an error in a change of 23%, against a bar of 9% and 39% for predicting no change", "least_change_taken_as_resolved": "26%"}, "mean bond length": {"bar": "missed, with an error in a change of 2.7% among films, against a bar of 2% and 22% for predicting no change", "least_change_taken_as_resolved": "4%"}, "mean coordination number": {"bar": "missed, with an error in a change of 13% (15% among films), against a bar of 10% and 69% for predicting no change", "least_change_taken_as_resolved": "17%"}}}, "atoms_in_the_cell": {"Al": 5, "Hf": 18, "O": 66, "Ta": 9}, "density_g_per_cm3": 8.136, "youngs_modulus_gpa": 141.556, "mean_coordination": 5.938, "mean_bond_length_angstrom": 2.028, "formation_energy_ev_per_atom": -3.456, "static_dielectric_constant": 15.904, "refractive_index": 2.038, "tauc_gap_ev": 4.979, "bulk_modulus_gpa": 123.734, "shear_modulus_gpa": 54.057, "electronic_dielectric_constant": 4.027, "hse06_gap_between_levels_at_gamma_ev": 5.205, "failures": [], "structure_from_the_learned_potential": {"cubic_cell_side_angstrom": 10.735, "positions_angstrom": {"Al": [[6.033, 4.737, 10.465], [2.682, 2.42, 7.528], [0.381, 0.19, 6.373], [8.227, 1.568, 6.07], [0.318, 2.851, 6.505]], "Hf": [[1.985, 0.03, 3.234], [6.359, 8.306, 0.249], [3.719, 6.93, 2.932], [4.272, 3.363, 2.272], [0.97, 8.669, 0.76], [9.525, 3.624, 3.481], [0.528, 8.072, 4.599], [6.005, 3.181, 7.482], [5.332, 5.782, 5.502], [8.779, 3.113, 9.125], [0.799, 7.893, 7.935], [1.926, 4.582, 4.452], [4.703, 1.788, 5.039], [6.809, 5.9, 2.273], [9.011, 6.506, 9.791], [8.601, 9.121, 3.096], [9.114, 9.98, 9.166], [1.328, 4.627, 8.822]], "O": [[0.065, 6.135, 8.829], [4.527, 7.398, 6.742], [1.628, 4.722, 0.05], [10.51, 6.78, 0.758], [8.913, 2.464, 1.871], [2.263, 7.206, 1.459], [7.192, 10.491, 3.755], [10.548, 3.375, 8.124], [3.272, 5.933, 4.945], [0.982, 6.307, 3.642], [9.152, 8.499, 4.899], [9.259, 4.546, 10.311], [1.936, 3.925, 6.822], [4.243, 2.217, 6.95], [5.283, 5.402, 3.476], [5.732, 3.716, 5.512], [0.12, 9.978, 7.803], [4.466, 5.244, 9.916], [3.318, 3.075, 4.242], [5.587, 2.033, 3.188], [7.144, 8.675, 6.987], [2.114, 10.281, 1.264], [7.992, 2.96, 7.172], [2.025, 8.376, 6.267], [8.284, 0.222, 7.434], [5.548, 10.003, 0.92], [0.039, 3.877, 5.094], [8.455, 5.146, 3.08], [4.665, 9.99, 6.787], [0.528, 4.053, 2.56], [8.573, 10.698, 1.778], [5.938, 4.223, 1.39], [1.56, 1.448, 6.675], [4.39, 2.383, 0.353], [10.467, 6.991, 6.229], [8.185, 2.219, 4.283], [2.847, 1.78, 2.098], [7.5, 7.828, 2.199], [5.906, 1.341, 8.611], [5.128, 7.186, 1.571], [6.79, 3.694, 9.329], [9.976, 1.489, 6.008], [3.686, 0.247, 9.942], [0.271, 1.01, 2.689], [10.623, 8.797, 2.689], [4.928, 7.934, 4.354], [9.439, 8.129, 8.296], [2.495, 2.705, 9.221], [5.264, 5.133, 7.506], [7.089, 6.151, 0.108], [6.786, 10.028, 9.426], [7.265, 6.406, 5.424], [6.754, 1.602, 0.869], [9.022, 1.314, 9.942], [3.611, 0.103, 4.584], [5.109, 7.898, 9.453], [1.512, 8.452, 9.664], [2.935, 4.954, 2.455], [2.564, 8.65, 3.742], [0.763, 10.175, 4.841], [0.778, 1.917, 0.145], [10.381, 10.122, 0.064], [2.451, 6.323, 8.245], [6.445, 1.107, 6.055], [8.337, 8.402, 10.431], [8.144, 6.034, 7.964]], "Ta": [[5.571, 0.739, 10.456], [2.644, 1.47, 0.148], [8.471, 7.279, 6.57], [1.068, 5.625, 1.546], [7.372, 1.299, 2.712], [6.415, 10.359, 7.492], [4.301, 6.508, 8.524], [3.768, 8.842, 5.529], [10.084, 1.099, 1.05]]}}, "structure_relaxed_by_dft": {"cubic_cell_side_angstrom": 10.718, "positions_angstrom": {"Al": [[6.008, 4.729, 10.447], [2.686, 2.413, 7.53], [0.39, 0.184, 6.368], [8.217, 1.567, 6.059], [0.32, 2.846, 6.504]], "Hf": [[1.962, 0.043, 3.216], [6.349, 8.291, 0.26], [3.707, 6.914, 2.923], [4.268, 3.369, 2.292], [0.962, 8.653, 0.747], [9.517, 3.598, 3.465], [0.526, 8.059, 4.591], [6.006, 3.192, 7.46], [5.32, 5.783, 5.487], [8.761, 3.12, 9.112], [0.81, 7.862, 7.92], [1.92, 4.572, 4.459], [4.685, 1.768, 5.042], [6.794, 5.884, 2.271], [9.0, 6.493, 9.785], [8.581, 9.104, 3.097], [9.099, 9.958, 9.137], [1.342, 4.618, 8.808]], "O": [[0.07, 6.12, 8.829], [4.507, 7.4, 6.723], [1.628, 4.721, 0.051], [10.489, 6.797, 0.754], [8.886, 2.46, 1.856], [2.251, 7.201, 1.461], [7.169, 10.46, 3.757], [10.537, 3.374, 8.121], [3.26, 5.94, 4.932], [0.97, 6.298, 3.634], [9.144, 8.491, 4.904], [9.246, 4.533, 10.322], [1.941, 3.917, 6.805], [4.246, 2.219, 6.949], [5.261, 5.378, 3.465], [5.716, 3.722, 5.501], [0.113, 9.948, 7.79], [4.441, 5.233, 9.893], [3.315, 3.074, 4.252], [5.577, 2.034, 3.2], [7.15, 8.652, 7.006], [2.105, 10.278, 1.247], [7.989, 2.963, 7.154], [2.018, 8.361, 6.251], [8.267, 0.223, 7.413], [5.557, 9.996, 0.937], [0.039, 3.849, 5.081], [8.44, 5.122, 3.075], [4.662, 10.0, 6.735], [0.527, 4.04, 2.548], [8.567, 10.672, 1.776], [5.92, 4.216, 1.385], [1.563, 1.441, 6.685], [4.381, 2.384, 0.377], [10.457, 6.962, 6.22], [8.178, 2.203, 4.276], [2.83, 1.783, 2.115], [7.498, 7.806, 2.179], [5.922, 1.342, 8.591], [5.122, 7.169, 1.568], [6.773, 3.687, 9.316], [9.965, 1.481, 6.013], [3.691, 0.252, 9.915], [0.257, 1.048, 2.696], [10.619, 8.815, 2.69], [4.934, 7.909, 4.333], [9.439, 8.099, 8.288], [2.503, 2.716, 9.216], [5.282, 5.153, 7.494], [7.074, 6.137, 0.105], [6.752, 10.009, 9.416], [7.253, 6.401, 5.41], [6.743, 1.612, 0.872], [8.998, 1.31, 9.926], [3.589, 0.096, 4.552], [5.103, 7.894, 9.437], [1.531, 8.437, 9.642], [2.914, 4.949, 2.458], [2.559, 8.625, 3.733], [0.773, 10.163, 4.835], [0.776, 1.906, 0.131], [10.365, 10.098, 0.046], [2.44, 6.308, 8.206], [6.437, 1.119, 6.039], [8.321, 8.397, 10.401], [8.145, 5.995, 7.961]], "Ta": [[5.562, 0.74, 10.436], [2.638, 1.462, 0.164], [8.465, 7.261, 6.574], [1.059, 5.617, 1.55], [7.351, 1.293, 2.707], [6.4, 10.352, 7.482], [4.295, 6.507, 8.504], [3.757, 8.827, 5.493], [10.056, 1.091, 1.034]]}}, "run_times": ["melt and quench on the learned potential PET-MAD-S 1.6 (with VASP's single points, to correct its pressure), 6 runs (97 to 98 atoms): 3,229 to 3,578 s each on 4 vCPUs (Intel Xeon).", "r²SCAN+rVV10 relaxation in VASP, 6 runs (97 to 98 atoms): 219 to 1,880 s each on 16 vCPUs (AMD EPYC, Intel Xeon).", "r²SCAN response to a field in VASP, 4 runs (97 to 98 atoms): 876 to 1,807 s each on 16 vCPUs (AMD EPYC, Intel Xeon).", "r²SCAN+rVV10 force constants in VASP, 4 runs (97 to 98 atoms): 476 to 848 s each on 16 vCPUs (AMD EPYC, Intel Xeon).", "r²SCAN+rVV10 elastic constants in VASP, 6 runs (97 to 98 atoms): 1,050 to 1,612 s each on 16 vCPUs (AMD EPYC).", "HSE06 levels in VASP, 4 runs (97 to 98 atoms): 165 to 293 s each on 16 vCPUs (AMD EPYC, Intel Xeon).", "r²SCAN optical spectrum in VASP, 4 runs (97 to 98 atoms): 483 to 753 s each on 16 vCPUs (AMD EPYC)."]}